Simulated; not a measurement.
{"formula": "BiNbO4", "space_group": "P-1", "property": "pair of antisites", "of": {"defect": "Bi and Nb on each other's sites", "charge": 0}, "method": {"name": "r²SCAN supercell, relaxed in a fixed cell", "program": "dft", "known_error": "It wasn't checked against measurement; in seven tests a larger cell changed it by up to 0.34 eV, and may change it by more where the two atoms aren't neighbours or leave their sites."}, "notes": ["Two nearby atoms of unlike elements, from among Bi and Nb, were exchanged in a supercell of 96 atoms that repeats every 11.1 Å, and all atoms were relaxed in the fixed cell.", "Only the neutral defect was calculated, though in a crystal with a gap a charged one may cost less.", "An element's sites are numbered in the order in which the structure lists them.", "The values leave out spin–orbit coupling.", "The remaining notes are on the crystal's structure and ground state.", "A real form can lie above another if it is made at high pressure or temperature. DFT can also misrank two forms, as r²SCAN puts rutile above anatase, and hcp Co above bcc.", "With spin–orbit coupling a gap in r²SCAN is usually too narrow, so it needn't be nearer the real one than the gap without."], "caution": "The crystal's structure or ground state is in some doubt; see the notes after the results.", "structure": {"cell": {"a": 5.543, "b": 7.651, "c": 7.973, "alpha": 77.79, "beta": 89.74, "gamma": 92.86}, "sites": [["Bi", "2i", 0.2169, 0.1667, 0.1264], ["Bi", "2i", 0.2651, 0.1219, 0.6282], ["Nb", "2i", 0.255, 0.6747, 0.1779], ["Nb", "2i", 0.2768, 0.6554, 0.6783], ["O", "2i", 0.0386, 0.8442, 0.6472], ["O", "2i", 0.0626, 0.4534, 0.7177], ["O", "2i", 0.0586, 0.894, 0.1765], ["O", "2i", 0.2011, 0.6704, 0.9515], ["O", "2i", 0.3434, 0.6808, 0.4472], ["O", "2i", 0.4209, 0.448, 0.2286], ["O", "2i", 0.4599, 0.1701, 0.8612], ["O", "2i", 0.4943, 0.104, 0.3219]], "relaxed_in": "r²SCAN", "starting_structure": "a measured one from the Crystallography Open Database"}, "values": {"energy_to_exchange_two_nearby_atoms_eV": 2.08}, "ground_state": {"method": "r²SCAN", "program": "dft", "energy_above_hull_meV_per_atom": 8, "magnetic_order": "none"}, "notes_on_the_results": {"notes": ["The cheapest pair is Bi1–Nb1 (3.78 Å), whose exchange takes 2.08 eV.", "The mean distance to the atoms that were nearest to each site goes from 2.21 to 1.96 Å with Nb on Bi1's site (3 O, which end at 1.88 to 2.06 Å) and from 1.96 to 2.30 Å with Bi on Nb1's site (5 O, which end at 2.16 to 2.45 Å). The distances that shorten by 0.4 Å or more, to under 3.6 Å, are 1 Nb–O from 2.50 to 1.81 Å, 1 Nb–O from 2.70 to 2.25 Å, 1 Bi–O from 2.75 to 2.31 Å, 1 Nb–O from 4.19 to 3.45 Å, 1 O–O from 4.28 to 2.83 Å, 1 O–O from 3.60 to 2.85 Å and 5 more, which may include new bonds. One O atom moves by 1.1 Å.", "The crystal's gap in r²SCAN is 3.05 eV, and the swap leaves no level deep in it, and no free electrons or holes. Its filled levels lie up to about 0.2 eV above the valence band.", "A learned potential (PET-OMat) gave DFT its first guesses, and found no other low minimum by pushing the atoms around this pair, leaving aside any in which it goes back. Also relaxed: Bi1–Nb1 (3.65 Å), 0.06 eV higher; Bi1–Nb2 (3.57 Å), 0.08 eV higher; Bi1–Nb2 (3.61 Å), 0.15 eV higher; Bi1–Nb1 (3.72 Å), 0.25 eV higher; Bi1–Nb1 (3.99 Å), 0.45 eV higher; Bi2–Nb1 (3.54 Å), 0.49 eV higher; Bi2–Nb2 (3.62 Å), 0.51 eV higher; Bi2–Nb2 (3.51 Å), 0.93 eV higher; Bi2–Nb1 (3.81 Å), 1.05 eV higher.", "The remaining notes are on the crystal's structure and ground state.", "The crystal lies 8 meV per atom above another structure of this formula, a measured one (COD 1532718) in space group Pnna.", "Without spin–orbit coupling, a wide gap in r²SCAN of an oxide of Bi is typically within about 10% of the measured edge of absorption."]}, "run_times": {"this_property": ["The learned potential PET-OMat, relaxations of a supercell with an antisite pair (96 atoms, 10 defect positions): 4.1 min on 16 vCPUs (AMD EPYC).", "r²SCAN relaxation in a fixed cell, 11 runs (96 atoms, 4 k-points): from 39 s to 65 s (both of those: 8 steps) on 16 vCPUs (AMD EPYC), summing to 9.8 min.", "r²SCAN single point, 25 runs: from 10 s (24 atoms, 48 k-points) to 65 s (96 atoms, 12 k-points) on 16 vCPUs (AMD EPYC), summing to 19 min.", "r²SCAN single point (24 atoms, 16 k-points): 13 s on 4 vCPUs (AMD EPYC).", "Together these used 8.8 vCPU-hours.", "Its runs, timed or not, include those on the perfect crystal."]}}